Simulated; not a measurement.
{"material": "amorphous Co₈₀B₂₀", "nominal_atomic_percent": {"B": 20, "Co": 80}, "how_its_cells_were_made": "The learned potential PET-OMat-S 1.0 cooled 4 melts of about 100 atoms (starting temperature 2400 to 2700 K) at 66 to 75 K/ps, with its pressure corrected to DFT's, to 45% of their starting temperature, and then to 300 K in a few ps. VASP, in r²SCAN at one k-point, with collinear spin from a ferromagnetic start, then relaxed each glass's atoms and volume at 0 K. So fast a quench leaves more disorder than a real glass has, and the composition may really crystallise or unmix.", "cell": "Number 3 of 4. One cell's values scatter about the glass's.", "atoms_in_the_cell": {"B": 20, "Co": 80}, "structure": {"method": "A learned potential's quench, relaxed in r²SCAN by VASP.", "cubic_cell_side_angstrom": 9.93, "positions_angstrom": {"B": [[0.47, 2.74, 7.52], [7.25, 5.41, 8.6], [6.34, 2.54, 7.04], [8.99, 0.77, 5.62], [6.5, 0.74, 7.58], [5.04, 1.17, 2.31], [3.08, 9.22, 0.79], [8.1, 9.53, 4.6], [2.18, 9.53, 7.85], [4.01, 9.27, 4.89], [4.69, 6.65, 6.55], [8.81, 3.49, 3.71], [2.9, 0.48, 4.06], [0.2, 3.7, 0.83], [1.57, 5.84, 2.51], [4.85, 2.74, 3.15], [3.64, 3.89, 3.66], [2.31, 6.58, 3.98], [5.12, 5.75, 1.27], [7.73, 5.48, 5.84]], "Co": [[6.83, 2.75, 3.36], [2.88, 2.12, 2.89], [1.52, 2.11, 0.71], [4.63, 1.3, 6.7], [8.44, 6.77, 1.85], [0.23, 8.36, 0.8], [0.96, 0.82, 4.46], [8.67, 1.41, 3.71], [6.13, 8.76, 4.48], [2.41, 1.84, 8.09], [4.05, 9.33, 2.68], [9.7, 4.81, 2.45], [2.03, 4.15, 1.61], [5.28, 3.22, 5.22], [6.02, 6.27, 5.13], [5.25, 8.9, 6.63], [7.71, 3.39, 5.49], [3.99, 9.57, 8.75], [2.38, 7.76, 9.28], [6.63, 6.74, 0.11], [6.85, 1.05, 5.5], [5.29, 4.75, 9.32], [1.2, 4.03, 9.02], [0.07, 2.7, 5.5], [8.76, 4.98, 9.91], [3.16, 5.76, 0.28], [6.07, 7.13, 2.66], [8.39, 2.85, 1.47], [1.72, 4.43, 4.08], [2.23, 7.7, 1.97], [1.44, 0.1, 9.6], [8.09, 7.41, 4.56], [3.33, 3.48, 9.46], [0.82, 6.11, 8.19], [6.9, 0.2, 2.76], [0.77, 6.13, 0.63], [3.03, 7.92, 6.86], [3.6, 5.81, 2.72], [4.12, 3.55, 7.27], [1.63, 0.12, 2.19], [6.04, 2.38, 1.09], [2.84, 2.54, 5.34], [5.52, 4.76, 3.46], [0.5, 0.71, 7.07], [2.05, 8.58, 4.24], [0.59, 8.33, 7.72], [2.67, 0.25, 6.1], [5.13, 1.95, 8.86], [7.7, 5.27, 3.65], [4.13, 7.37, 4.5], [9.57, 5.05, 5.09], [6.56, 8.88, 8.73], [7.37, 1.1, 9.64], [3.14, 5.63, 7.79], [1.43, 6.55, 5.84], [0.04, 8.68, 5.42], [5.55, 9.79, 0.74], [0.32, 6.93, 3.61], [7.23, 3.34, 8.97], [4.87, 1.05, 4.26], [6.82, 6.98, 7.29], [7.96, 9.17, 6.76], [9.02, 9.7, 8.86], [7.74, 8.84, 0.96], [6.24, 4.65, 7.02], [3.65, 1.29, 0.7], [8.69, 7.29, 9.01], [1.64, 4.19, 6.59], [3.69, 5.18, 5.38], [9.34, 0.71, 1.29], [8.3, 1.83, 7.31], [9.51, 2.27, 9.28], [4.35, 3.84, 1.53], [0.54, 2.53, 2.79], [9.08, 6.81, 6.68], [4.45, 7.66, 0.93], [6.84, 4.68, 1.44], [4.73, 7.18, 8.55], [9.0, 4.34, 7.45], [9.33, 9.0, 2.99]]}}, "density": {"method": "The volume that VASP's r²SCAN gave after the learned potential's quench.", "known_error": "Against 31 measured amorphous metals it was 3% high on average, and its root-mean-square error in a change was 9%.", "g_per_cm3": 8.36}}